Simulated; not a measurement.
{"formula": "SrHfV2O8", "space_group": "C2/m", "property": "Seebeck coefficient against doping and temperature", "of": {"carriers": "holes"}, "method": {"name": "Boltzmann equation at a constant relaxation time, on r²SCAN's bands with spin–orbit coupling", "program": "The DFT code and BoltzTraP2 26.3.1", "known_error": "In our only tests with gaps over 1 eV in r²SCAN, on three oxides and TiCoSb, whose gaps reach 2.2 eV, it fell short of all 14 measured coefficients, typically by a third."}, "notes": ["BoltzTraP2 interpolated the bands from 150 k-points that symmetry leaves distinct, and misses further points near the edges by about 1 meV.", "Each mass is that of one parabolic band with as many holes and the same conductivity or Seebeck coefficient.", "The values without an axis are for grains of all orientations side by side. In so low a symmetry the axes are the conductivity's principal ones, which are found anew at each doping and temperature.", "While one sign of carrier conducts, the coefficient depends on how the relaxation time changes with energy, and not on its length. The second set of values has scattering in proportion to the density of states, which in doped crystals missed measurements by more, nearly always falling short, and sometimes had the wrong sign.", "Doping only moves the Fermi level in the static crystal's bands, which is crude at 10²¹ per cm³. Phonon drag and polarons are left out, and whether the crystal can be so doped or so heated isn't calculated.", "The remaining notes are on the crystal's structure and ground state.", "In our tests on thirteen oxides of pentavalent V, the gap in r²SCAN was from 13% narrower than the measured one to 30% wider, and more often wider."], "caution": "Some of these results are doubtful; see the notes after them.", "structure": {"cell": {"a": 8.736, "b": 5.731, "c": 7.344, "beta": 91.18}, "sites": [["Sr", "2a", 0, 0, 0], ["Hf", "2c", 0, 0, 0.5], ["V", "4i", 0.366, 0, 0.7265], ["O", "4i", 0.2307, 0, 0.5578], ["O", "4i", 0.2875, 0, 0.9281], ["O", "8j", 0.025, 0.2449, 0.293]], "relaxed_in": "r²SCAN", "starting_structure": "a calculated one, made by putting other elements into a structure from the Materials Project or the Crystallography Open Database and relaxing it with the learned potential PET-OMat"}, "values": {"net_doping_per_cm3": [1e+18, 1e+19, 1e+20, 1e+21], "seebeck_coefficient_microvolt_per_K": {"300 K": [637, 439, 246, 95], "600 K": [736, 538, 342, 162], "900 K": [788, 590, 392, 201]}, "seebeck_coefficient_with_scattering_by_density_of_states_microvolt_per_K": {"300 K": [581, 384, 193, 39], "600 K": [668, 470, 274, 95], "900 K": [722, 524, 327, 138]}, "seebeck_coefficient_by_axis_microvolt_per_K": {"best conducting": {"300 K": [640, 442, 250, 100], "600 K": [741, 543, 347, 166], "900 K": [790, 592, 394, 202]}, "second": {"300 K": [628, 431, 237, 86], "600 K": [726, 528, 332, 155], "900 K": [783, 584, 387, 198]}, "third": {"300 K": [645, 447, 252, 88], "600 K": [732, 534, 337, 154], "900 K": [790, 592, 395, 206]}}, "conductivity_over_relaxation_time_1e18_per_ohm_m_s": {"300 K": [0.012, 0.12, 1.2, 10], "600 K": [0.0099, 0.099, 0.98, 8.8], "900 K": [0.0078, 0.078, 0.77, 7.1]}, "conductivity_over_relaxation_time_by_axis_1e18_per_ohm_m_s": {"best conducting": {"300 K": [0.021, 0.21, 2.1, 20], "600 K": [0.019, 0.19, 1.9, 17], "900 K": [0.015, 0.15, 1.5, 14]}, "second": {"300 K": [0.011, 0.11, 1.0, 8.3], "600 K": [0.0083, 0.082, 0.81, 7.0], "900 K": [0.0063, 0.063, 0.62, 5.6]}, "third": {"300 K": [0.0031, 0.031, 0.31, 2.9], "600 K": [0.0027, 0.027, 0.27, 2.3], "900 K": [0.0021, 0.021, 0.21, 1.9]}}, "fermi_level_below_the_valence_band_top_eV": {"300 K": [-0.13, -0.07, 0.0, 0.1], "600 K": [-0.32, -0.2, -0.07, 0.07], "900 K": [-0.54, -0.36, -0.18, 0.02]}, "conductivity_mass_in_electron_masses": {"300 K": [2.4, 2.4, 2.4, 2.8], "600 K": [2.8, 2.9, 2.9, 3.2], "900 K": [3.6, 3.6, 3.6, 4.0]}, "seebeck_mass_in_electron_masses": {"300 K": [3.0, 3.0, 3.1, 3.4], "600 K": [3.3, 3.3, 3.3, 3.4], "900 K": [3.3, 3.3, 3.3, 3.2]}, "highest_power_factor_over_relaxation_time_1e10_W_per_m_K2_s": {"300 K": 9.3, "600 K": 23, "900 K": 29}, "doping_at_that_power_factor_per_cm3": {"300 K": 6e+20, "600 K": 1e+21, "900 K": 1e+21}, "seebeck_coefficient_at_that_power_factor_microvolt_per_K": {"300 K": 118, "600 K": 162, "900 K": 201}, "gap_of_these_bands_eV": 3.47}, "ground_state": {"method": "r²SCAN", "program": "dft", "energy_above_hull_meV_per_atom": 1, "magnetic_order": "none"}, "notes_on_the_results": {"notes": ["The bands have a gap of 3.47 eV, against a gap of 3.47 eV without spin–orbit coupling.", "Within 0.3 eV of their top, the valence bands have maxima at the zone-boundary point k = (0, 0, 0.5) (one valley) and at Γ (one valley, 0.14 eV lower). Here k is in the reciprocal axes of the conventional cell. Valleys with a barrier of under 15 meV between them count as one.", "The highest power factor is sought among the dopings of 10¹⁷ to 10²¹ per cm³ that give the coefficient the carriers' own sign, and leave the Fermi level within 0.5 eV of the gap. At 600 and 900 K it is still rising at one of those limits."]}, "run_times": {"this_property": ["r²SCAN+SOC single point with band energies, 2 runs (12 atoms, 48 k-points): 11 s (bands at 72 k-points) and 31 s (bands at 110 k-points) on 16 vCPUs.", "BoltzTraP2, band interpolation and Boltzmann transport (12 atoms, 13 bands, 150 irreducible k-points): 7 s on 4 vCPUs (AMD EPYC).", "BoltzTraP2, band interpolation and search for valleys (12 atoms, 13 bands, 150 irreducible k-points): 3 s on 4 vCPUs (AMD EPYC).", "Together these used 12 vCPU-minutes."]}}